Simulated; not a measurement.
{"molecule": "RuO4", "what": "The cross section and rate for the ionisation of ruthenium tetroxide by electrons, with its polarisability, in the gas", "formula": "O4Ru", "about": "Each species is calculated as one molecule in vacuum, in its lowest form found. Molecules are chosen to fill series, and some have never been made.", "series": ["The ions of MO4, in the gas", "The ions of RuOₙ, in the gas"], "method": {"structure": "The lowest form found of the neutral, a singlet, from starts that the learned potential OrbMol-v2 proposed. It was relaxed in ωB97X-D3(BJ), in PySCF.", "cross_section": "The binary-encounter-Bethe (BEB) model of Kim and Rudd (Phys. Rev. A 50, 3954), a formula with no fitted constant, on the binding and kinetic energies of Hartree–Fock orbitals from PySCF 2.15.1. Those are in def2-TZVP. The level with the largest share (86%) of the orbital that ωB97X-D3(BJ)'s ion lacks is moved to ωB97M-V's vertical ionisation energy, as is any that lies above that, and the others keep Hartree–Fock's energies, which are often too deep. The rates depend strongly on those levels, so they're rougher than the peak. It's the total over all the ions that a collision gives, but leaves out excitation followed by autoionisation. Orbitals of like energies are listed together. Atoms beyond Ne have that basis uncontracted, and SBKJC core potentials, after Huo and Kim (Chem. Phys. Lett. 319, 576). Ionisation from those cores is left out.", "on_G₀W₀'s_levels": "The same sum, on ωB97X-D3(BJ)'s orbitals in that basis, with their binding energies from PySCF's G₀W₀ (density-fitted, by analytic continuation), and with no level moved. Each estimates a band of the photoelectron spectrum, without spin–orbit coupling, though beyond about 20 eV a real band often breaks up into satellites. Levels that DFT puts deeper than 40 eV only keep DFT's energies, and are marked so. A level's make-up is Löwdin's, in the free atoms' orbitals.", "dipole_and_polarisability": "ωB97M-V without its VV10 term, in PySCF, with all electrons in x2c-TZVPPall and diffuse functions. The polarisability is the electronic part alone, from the dipole in small static fields."}, "checks_against_measurements": ["On 1 measured peak cross section of a transition metal's compound, BEB on Hartree–Fock's levels is off by 0.30 Å² (2.0%), but that is too few to judge. BEB on G₀W₀'s levels is off by 9.7%.", "The rates, and the cross sections away from the peak, aren't checked.", "On 23 measured first photoelectron bands of transition metals' compounds (mostly closed shells), G₀W₀ is off by a mean of 0.25 eV (2.6%) and at most 0.7 eV, which passes the limit of 5% that was set beforehand. Their deeper levels aren't checked.", "On 16 measured polarisabilities (of hydrides, halides, three metallocenes and OsO4), ωB97M-V is off by a mean of 0.31 Å³ (3.6%), which passes the limit of 6% that was set beforehand, as do its trends. Its mean signed error is -2.2%, and its largest is 0.93 Å³. Its differences between related molecules are 11% off, and 23 of the 23 that are clearly not zero have the right sign."], "doubts": ["Some of these results are doubtful; see the notes after them."], "vertical_ionisation_energy_eV": {"ωB97M-V": 12.54, "PBE0-D3(BJ)": 12.48, "r²SCAN-D4": 12.46, "B2GP-PLYP-D3(BJ)": 14.03, "CCSD(T)": 12.77}, "Hartree–Fock_orbitals_[binding_eV,kinetic_eV,electrons]": [[14.5, 65.3, 6, "moved to the ionisation energy"], [15.4, 63.3, 8], [20.6, 67.3, 6], [20.7, 57.8, 4], [36.7, 82.8, 8], [69.8, 60.5, 6], [97.4, 37.9, 2], [563.0, 794.7, 8]], "BEB_cross_section_Å²": {"15 eV": 0.368, "20 eV": 1.65, "30 eV": 4.27, "50 eV": 7.04, "70 eV": 8.11, "100 eV": 8.55, "200 eV": 7.65, "500 eV": 4.94, "1000 eV": 3.12}, "its_peak": {"eV": 104, "Å²": 8.55}, "BEB_rate_coefficient_for_Maxwellian_electrons_m³_per_s": {"kT = 2 eV": {"value": 5.4e-17, "with_the_methods'_highest_and_lowest_ionisation_energies": [2.8e-17, 5.6e-17]}, "kT = 3 eV": {"value": 6.7e-16, "with_the_methods'_highest_and_lowest_ionisation_energies": [4.4e-16, 6.8e-16]}, "kT = 5 eV": {"value": 6.1e-15, "with_the_methods'_highest_and_lowest_ionisation_energies": [4.7e-15, 6.1e-15]}, "kT = 10 eV": {"value": 4.1e-14, "with_the_methods'_highest_and_lowest_ionisation_energies": [3.6e-14, 4.2e-14]}}, "on_G₀W₀'s_levels": {"G₀W₀_levels_[binding_eV,kinetic_eV,electrons,make-up]": [[12.6, 68.0, 6, "99% O 2p"], [13.4, 64.2, 6, "97% O 2p"], [13.9, 68.7, 2, "92% O 2p"], [17.6, 68.2, 6, "46% O 2p, 40% Ru 4d"], [17.8, 59.7, 4, "59% Ru 4d, 40% O 2p"], [30.3, 84.1, 8, "82% O 2s"], [60.9, 60.4, 6, "96% Ru 4p", "DFT's"], [84.3, 37.7, 2, "95% Ru 4s", "DFT's"], [525.7, 793.9, 8, "100% O 1s", "DFT's"]], "BEB_cross_section_Å²": {"15 eV": 0.578, "20 eV": 2.33, "30 eV": 5.35, "50 eV": 8.49, "70 eV": 9.62, "100 eV": 10.0, "200 eV": 8.83, "500 eV": 5.65, "1000 eV": 3.55}, "its_peak": {"eV": 100, "Å²": 10.0}, "BEB_rate_coefficient_for_Maxwellian_electrons_m³_per_s": {"kT = 2 eV": 7.4e-17, "kT = 3 eV": 9.1e-16, "kT = 5 eV": 8e-15, "kT = 10 eV": 5.2e-14}, "agreement": "Its first level, at 12.63 eV, is 1% above ωB97M-V's vertical ionisation energy. Its peak is 17% above that on Hartree–Fock's levels, and its rate at kT = 3 eV is 37% above theirs."}, "in_ωB97M-V": {"dipole_moment_D": 0.0, "mean_polarisability_Å³": 7.29}, "atoms_in_ωB97X-D3(BJ)_Å": "Ru 0.000 0.000 0.000; O 1.198 -0.916 -0.685; O 0.517 1.566 0.146; O -0.367 -0.602 1.498; O -1.349 -0.049 -0.960", "notes_on_the_results": {"doubts": ["ωB97M-V's vertical ionisation energy is 0.39 eV (3%) above the measured value that our check had for this molecule. Either may be at fault.", "The double hybrid lies 1.49 eV outside the other functionals' range for the vertical ionisation energy. Either side may be wrong, as where one determinant describes a species badly.", "In ωB97M-V, RuO4⁺ at the neutral's structure is a mixture of spins (⟨S²⟩ is 0.94, against 0.75 for a pure doublet), and no energy is corrected for that."]}, "run_times": ["ωB97X-D3(BJ) relaxations of a neutral species, with its vibrations, and its single points in four functionals and with spin–orbit coupling, and its ions at that structure, its Hartree–Fock orbitals and its dipole in small fields, in PySCF (5 atoms): 906 s on 4 vCPUs (AMD EPYC).", "ωB97X-D3(BJ) single points of a neutral and its cation, with the neutral's Hartree–Fock orbitals and G0W0 levels, in PySCF (5 atoms): 49 s on 4 vCPUs (Intel Xeon)."]}